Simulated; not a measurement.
{"formula": "CsK2Au3Bi2", "space_group": "R-3m", "property": "spin–orbit splittings at the band edges", "method": {"name": "r²SCAN with spin–orbit coupling", "program": "dft", "known_error": "In our tests on 11 semiconductors with no atom heavier than tellurium, r²SCAN's split-off energies were typically 5% under the measured ones (in Carrier and Wei, arXiv:cond-mat/0403409), while its gaps are usually too narrow, and its spin splittings have had only one test against measurement (Sakano et al., arXiv:1205.3005)."}, "notes": ["The bands, and so the gap, were made self-consistent with spin–orbit coupling, with no atom moved.", "The crystal has an inversion, which with time reversal keeps every level twofold, so no band's spins are split.", "Coordinates of k are in the reciprocal axes of the conventional cell.", "The remaining notes are on the crystal's structure and ground state.", "The ground state's two gaps alone don't show whether spin–orbit coupling has inverted the bands.", "Without spin–orbit coupling, the gap in r²SCAN+rVV10 of a compound of Pb, Bi or Po can be far wider than the real one, as it is in PbTe and Bi₂Te₃.", "With spin–orbit coupling a gap in r²SCAN+rVV10 is usually too narrow, unless the bands are inverted, so it needn't be nearer the real one than the gap without."], "caution": "Some of these results are doubtful; see the notes after them.", "values": {"r²SCAN_gap_without_the_coupling_eV": 1.02, "r²SCAN_gap_with_the_coupling_eV": 0.76, "valence_top_at": "zone-boundary point k = (0, 0, 1.5)", "conduction_bottom_at": "zone-boundary point k = (0, 0, 1.5)", "valence_spin_splitting_meV": 0, "valence_spin_splitting_coefficient_α_eV_Å": 0, "conduction_spin_splitting_meV": 0, "conduction_spin_splitting_coefficient_α_eV_Å": 0}, "structure": {"cell": {"a": 6.317, "c": 22.154}, "sites": [["Cs", "3a", 0, 0, 0], ["K", "6c", 0, 0, 0.4233], ["Au", "9d", 0.5, 0, 0.5], ["Bi", "6c", 0, 0, 0.26]], "relaxed_in": "r²SCAN+rVV10", "starting_structure": "a calculated one from the Open Quantum Materials Database"}, "ground_state": {"method": "r²SCAN+rVV10", "program": "dft", "energy_above_hull_meV_per_atom": 0, "magnetic_order": "none"}, "notes_on_the_results": {"notes": ["In so narrow a gap the coupling may have inverted the bands, which this calculation doesn't check.", "Without the coupling, neither edge is a threefold level that lies clear of the other bands, so no split-off energy is given."]}, "run_times": {"this_property": ["r²SCAN single point, 2 runs (8 atoms): 7 s (49 k-points) and 18 s (196 k-points) on 4 vCPUs (Intel Xeon).", "r²SCAN single point with band energies, 2 runs (8 atoms, 49 k-points): 16 s (bands at 36 k-points) and 24 s (bands at 49 k-points) on 4 vCPUs (Intel Xeon).", "r²SCAN+SOC single point with band energies (8 atoms, 49 k-points, with a search for the band edges over many further k-points): 19 s on 16 vCPUs (Intel Xeon).", "Together these used 9.4 vCPU-minutes."]}}